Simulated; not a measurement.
{"formula": "Ba2MgSi2O7", "space_group": "P-42_1m", "property": "vacancy", "of": {"defect": "Si vacancy", "charge": 0}, "method": {"name": "r²SCAN supercell, relaxed in a fixed cell", "program": "dft", "known_error": "In 25 pure metals the vacancy's energy was 0.3 eV from the measured one on average and up to 1.1 eV off, and five vacancies other than O's in compounds with a gap were 0.2 to 1.1 eV too low; no alloy or metallic compound was checked, and of magnetic compounds only two oxides, whose O vacancies were 0.3 and 0.9 eV too high."}, "notes": ["Only the neutral defect was calculated, though in a crystal with a gap a charged one may cost less.", "The remaining notes are on the crystal's structure and ground state.", "The gap in r²SCAN is typically 20 to 30% too narrow, by our tests."], "caution": "Some of these results are doubtful; see the notes after them.", "values": {"formation_energy_with_its_atom_put_in_its_element_eV": null, "element_as": null, "change_of_net_moment_muB": null}, "structure": {"cell": {"a": 8.214, "c": 5.424}, "sites": [["Ba", "4e", 0.1648, 0.6648, 0.4899], ["Mg", "2a", 0, 0, 0], ["Si", "4e", 0.3629, 0.8629, 0.0448], ["O", "2c", 0, 0.5, 0.8616], ["O", "4e", 0.3593, 0.8593, 0.7487], ["O", "8f", 0.0778, 0.1944, 0.8226]], "relaxed_in": "r²SCAN", "starting_structure": "a calculated one from the Materials Project"}, "ground_state": {"method": "r²SCAN", "program": "dft", "energy_above_hull_meV_per_atom": 0, "magnetic_order": "none"}, "notes_on_the_results": {"notes": ["Those differ slightly, which adds to the error of any difference between the runs, and can by itself fail a check.", "Its energy isn't settled. Of the 58 atoms over 5.2 Å away, it moves 1 by more than the 0.5 Å that is allowed. The largest such move is O's 0.57 Å, so the supercell may be too small for it, or the crystal unstable. In a supercell of 96 atoms that repeats every 11.6 Å, the calculation gave 13.03 eV for the vacancy, against Si (space group Fd-3m). A lone vacancy's energy in this crystal may be very different, so nothing here counts as a value. A learned potential (PET-OMat) gave DFT its first guess. Nine further starting structures for DFT had a new bond or two between the vacancy's anions, or one anion moved into the empty site. One of the second kind gave the lowest form."]}, "run_times": {"this_property": ["The learned potential PET-OMat, relaxations of a supercell with a vacancy (95 atoms, 1 defect position): 1.8 min on 16 vCPUs (Intel Xeon).", "r²SCAN relaxation in a fixed cell, 15 runs (9 k-points): from 38 s (96 atoms, 6 steps) to 7.6 min (95 atoms, spin-polarised, 26 steps) on 16 vCPUs, summing to 31 min.", "r²SCAN single point, 24 runs (95 atoms): from 26 s (9 k-points) to 94 s (9 k-points, spin-polarised) on 16 vCPUs, summing to 19 min.", "r²SCAN single point, 2 runs (24 atoms): 9 s (36 k-points) and 16 s (64 k-points) on 4 vCPUs.", "r²SCAN single point, 2 runs (95 atoms, 9 k-points, spin-polarised): 2.9 to 3.1 min each on 16 vCPUs (AMD EPYC).", "Together these used 15 vCPU-hours.", "Its runs, timed or not, include those on the perfect crystal, but not any shared ones behind its element's energy."]}}